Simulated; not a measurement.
{"formula": "C8H10N4", "space_group": "P2_1/c", "property": "Bader charges", "method": {"name": "r²SCAN+rVV10, with Bader's analysis of the density", "program": "our DFT code", "known_error": "In our tests on over 100 crystals, our DFT code's and VASP's mean charges of an element differed by 0.01 e in the median, and by about 0.3 e at most, in perchlorates, where our DFT code's match a calculation with all the electrons."}, "notes": ["Sites are numbered by element in the order of the structure's list, and are given only where an element's atoms differ by 0.05 e or more.", "A Bader charge is not an oxidation state: in a salt it's usually smaller, and in an alloy it also counts how the atoms share the space.", "Our own script averages the atoms' charges, and gives any maximum of the density on a bond between two like atoms of a non-metal or metalloid to those atoms.", "The remaining notes are on the crystal's structure and ground state.", "In a crystal of molecules, the gap in r²SCAN+rVV10 was typically 35 to 45% narrower than by G₀W₀ in our tests."], "structure": {"cell": {"a": 4.96, "b": 7.568, "c": 9.628, "beta": 100.12}, "sites": [["C", "4e", 0.0718, 0.1186, 0.4035], ["C", "4e", 0.1553, 0.5089, 0.1371], ["C", "4e", 0.2254, 0.1096, 0.5382], ["C", "4e", 0.317, 0.5166, 0.2828], ["H", "4e", -0.0177, 0.5918, 0.3638], ["H", "4e", 0.1285, 0.2144, 0.3304], ["H", "4e", 0.2804, 0.5791, 0.486], ["H", "4e", 0.397, 0.1992, 0.5664], ["H", "4e", 0.3628, 0.5866, 0.7687], ["N", "4e", 0.1896, 0.5908, 0.3817], ["N", "4e", 0.4329, 0.5399, 0.6826]], "relaxed_in": "r²SCAN+rVV10", "starting_structure": "a measured one from the Crystallography Open Database"}, "values": {"mean_charges_e": {"C": 0.29, "H": 0.29, "N": -1.3}, "charges_of_unlike_sites_e": {"C1": -0.03, "C2": -0.03, "C3": -0.03, "C4": 1.24, "H1": 0.45, "H2": 0.07, "H3": 0.49, "H4": 0.08, "H5": 0.37}, "mean_basin_volumes_Å3": {"C": 9.2, "H": 4.0, "N": 16.1}}, "ground_state": {"method": "r²SCAN+rVV10", "program": "our DFT code", "energy_above_hull_meV_per_atom": 131, "magnetic_order": "none"}, "notes_on_the_results": {"notes": ["The remaining notes are on the crystal's structure and ground state.", "Its volume ends 8% smaller than in the measured structure from which it began. The calculation leaves out thermal and zero-point expansion."]}, "run_times": {"this_property": ["Our DFT code, r²SCAN+rVV10 single point with Bader charges (44 atoms, 108 k-points): 18 s on 16 vCPUs (AMD EPYC)."]}}